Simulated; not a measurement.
{"formula": "LaFe4Zn8", "space_group": "I4/mmm", "property": "orbital make-up of the electronic states", "method": {"name": "r²SCAN, with Löwdin's projections of the states", "program": "our DFT code", "known_error": "In our tests on 61 crystals, our DFT code and VASP agreed within 0.05 eV on a centre and 1 point on a share nine times in ten, but another choice of orbitals often changes a share by 10 to 60% of itself, and typically moves a centre by 0.1 eV, or by 0.3 for an early metal's d and 0.7 for a metal's p."}, "notes": ["Our DFT code projects the states on free atoms' orbitals, made orthogonal by Löwdin's method, and our own script averages over energy, so counts and shares are approximate.", "A shell's centre is the mean energy of the middle 80% of its filled states, over all its element's atoms, and its marks are the means around their 10% and 90% points. Its count includes its share of the bonds, so a formally empty shell has one too.", "In our tests against measurement (in arXiv:1505.05245 and arXiv:2007.11150), r²SCAN put the d states of Zn and Cd 1.6 to 3.2 eV too high.", "Energies are from the Fermi level, and states are counted down to −12 eV, or −17 for La 5d and Zn 3d. A shell may have gaps between its marks, so its centre is a mean and needn't be a level. Weight in a distant band can pull a mark far out, and the centre too.", "Densities of states are of both spins, and are converged to about 5%, except beside narrow peaks and in dips. Those at the Fermi level are averaged over about 0.1 eV, so beside a steep edge they take in its tail.", "The rest of the states lies in shells that aren't named, such as most elements' outer s, or in no orbital, as between the atoms. Most metals' empty p shells aren't projected on, so their neighbours' counts and shares take in part of that weight.", "The d shell of La is wide enough to take in part of the neighbours' states, so its weight in the filled states and at the Fermi level can be too high.", "The f shell of La is empty in the free atom, so its count is mixed in from other states, and its weight in the filled states and at the Fermi level depends much on the projection.", "The remaining notes are on the crystal's structure and ground state.", "r²SCAN puts the magnetic metals Cr, Fe and Co too low in energy beside many of their compounds, so one that has been made can seem unstable, most of all where that element is among its competing phases.", "r²SCAN can give a metal moments that are too large, or that the real one lacks, and can choose the wrong order."], "caution": "The crystal's structure or ground state is in some doubt; see the notes after the results.", "values": {"filled_shells": {"La 5d": {"electrons_per_atom": 3.1, "centre_eV": -2.31, "lower_mark_eV": -6.2, "upper_mark_eV": -0.3}, "La 4f": {"electrons_per_atom": 0.2, "centre_eV": -1.73, "lower_mark_eV": -5.3, "upper_mark_eV": -0.3}, "Fe 3d": {"electrons_per_atom": 6.8, "centre_eV": -2.55, "lower_mark_eV": -4.2, "upper_mark_eV": -0.7}, "Zn 3d": {"electrons_per_atom": 10.0, "centre_eV": -7.43, "lower_mark_eV": -7.9, "upper_mark_eV": -7.0}}, "states_at_the_fermi_level_per_eV_per_atom": 0.5, "mean_states_per_eV_per_atom_in_ranges_from_the_fermi_level": {"−1.5 to 0 eV": 0.66, "−0.3 to 0 eV": 0.49, "0 to 0.3 eV": 0.52, "0 to 1.5 eV": 0.53}, "shares_at_the_fermi_level_percent": {"Fe 3d": 50, "La 5d": 15, "Zn 3d": 2, "La 4f": 1, "the rest": 33}, "states_at_the_fermi_level_per_eV_per_atom_of_its_element": {"La 5d": 0.96, "La 4f": 0.09, "Fe 3d": 0.81, "Zn 3d": 0.012}}, "structure": {"cell": {"a": 8.9, "c": 4.977}, "sites": [["La", "2a", 0, 0, 0], ["Fe", "8f", 0.25, 0.25, 0.25], ["Zn", "8i", 0.3473, 0, 0], ["Zn", "8j", 0.263, 0.5, 0]], "relaxed_in": "r²SCAN", "starting_structure": "a guess, made by putting other elements into a known structure and scaling its cell"}, "ground_state": {"method": "r²SCAN", "program": "our DFT code", "energy_above_hull_meV_per_atom": 141, "magnetic_order": "antiferromagnetic"}, "notes_on_the_results": {"notes": ["Within 1.5 eV of the Fermi level the density of states, per eV and atom and averaged over about 0.1 eV, is highest (0.87) at −0.90 eV. Within 1.5 eV of the Fermi level it is lowest (0.43) at +1.35 eV.", "The remaining notes are on the crystal's structure and ground state.", "In its magnetic order, a distortion shifts atoms by up to 0.01 Å, which is averaged out in the structure that is given."]}, "run_times": {"this_property": ["Our DFT code, r²SCAN single point with density of states (26 atoms, 112 k-points, 832-point k-mesh for the density of states, spin-polarised): 2.9 min on 16 vCPUs (AMD EPYC)."]}}